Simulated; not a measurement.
{"formula": "Ba2GdMoO6", "space_group": "C2/m", "property": "electric field gradients and quadrupole couplings", "method": {"name": "r²SCAN+U (U = 2.7 eV on Mo)", "program": "dft", "known_error": "In our tests on 74 crystals, none a known magnet or with a U, 83 quadrupole couplings lay typically 10% from the measured ones, but small ones can be far off, and in four salts with nearly degenerate d orbitals Fe's Mössbauer splittings were mostly 1.6 to 3 times too large."}, "notes": ["The gradients are for atoms at rest. Vzz is the tensor's principal value of largest size. A coupling is the size of eQVzz/h, for the isotope's tabulated quadrupole moment Q (Stone, IAEA, INDC(NDS)-0833, 2021). A site's number counts its element's sites in the structure's order.", "Spin–orbit coupling is left out, which can move the gradients at and beside Gd. In our tests it moved some heavy elements' by next to nothing, and Bi's in Bi₂Se₃ by over half.", "The gradient at Gd is less sure than the known error says: in our tests on three metals, Gd's was 0.4 to 1.6 times the measured one.", "The gradients are those of the magnetic state, whose order, uneven filling of the orbitals or slight distortion can give a site a gradient or an asymmetry that the structure's symmetry forbids. Where it makes a site's atoms differ, the largest is given. An NQR line leaves out the hyperfine field of that order, which would split it.", "The remaining notes are on the crystal's structure and ground state.", "The gap in r²SCAN+U may be too narrow, but a U on Mo or W can also open a gap in a crystal that is really a metal.", "r²SCAN+U can choose the wrong magnetic order, or give one to a crystal that really has none."], "caution": "The crystal's structure or ground state is in some doubt; see the notes after the results.", "structure": {"cell": {"a": 8.336, "b": 8.566, "c": 5.948, "beta": 134.45}, "sites": [["Ba", "4g", 0, 0.2516, 0], ["Gd", "2c", 0, 0, 0.5], ["Mo", "2d", 0, 0.5, 0.5], ["O", "4h", 0, 0.2642, 0.5], ["O", "4i", 0.2419, 0, 0.438], ["O", "4i", 0.2963, 0, 0.0289]], "relaxed_in": "r²SCAN+U (U = 2.7 eV on Mo)", "starting_structure": "a calculated one from the Materials Project"}, "values": {"sites": {"Ba": {"Vzz_1e21_V_per_m2": 3.86, "asymmetry": 0.28, "isotope": "137Ba", "quadrupole_coupling_size_MHz": 22.0, "highest_NQR_line_MHz": 11.2}, "Gd": {"Vzz_1e21_V_per_m2": 6.59, "asymmetry": 0.1, "isotope": "155Gd", "quadrupole_coupling_size_MHz": 202, "highest_NQR_line_MHz": 101}, "Mo": {"Vzz_1e21_V_per_m2": 6.51, "asymmetry": 0.07, "isotope": "95Mo", "quadrupole_coupling_size_MHz": 3.46, "highest_NQR_line_MHz": 1.04}, "O1": {"Vzz_1e21_V_per_m2": -2.24, "asymmetry": 0.39, "Vzz_axis": "at 90° to its shortest bond (to Mo)", "isotope": "17O", "quadrupole_coupling_size_MHz": 1.38, "highest_NQR_line_MHz": 0.404}, "O2": {"Vzz_1e21_V_per_m2": -0.62, "asymmetry": 0.34, "Vzz_axis": "at 16° to its shortest bond (to Mo)", "isotope": "17O", "quadrupole_coupling_size_MHz": 0.382, "highest_NQR_line_MHz": 0.112}, "O3": {"Vzz_1e21_V_per_m2": -2.27, "asymmetry": 0.72, "Vzz_axis": "along b", "isotope": "17O", "quadrupole_coupling_size_MHz": 1.4, "highest_NQR_line_MHz": 0.388}}}, "ground_state": {"method": "r²SCAN+U", "program": "dft", "energy_above_hull_meV_per_atom": 0, "magnetic_order": "antiferromagnetic"}, "notes_on_the_results": {"notes": ["By Löwdin's projections, O1's p orbital along the axis of Vzz holds 1.70 electrons, and the two across it 1.64 each on average; O2's p orbital along the axis of Vzz holds 1.63 electrons, and the two across it 1.65 each on average; O3's p orbital along the axis of Vzz holds 1.70 electrons, and the two across it 1.64 each on average. These counts move charge from anions to cations, so they compare only between sites with like neighbours, and to about 0.03 electron. In our tests an imbalance of under 0.2 electron followed the gradient poorly.", "The remaining notes are on the crystal's structure and ground state.", "The crystal's relaxation began in space group P-1 with 10 atoms in the primitive cell, and ended within 0.03 Å of the higher symmetry of space group C2/m.", "The electrons with a U may settle in several states, and this is the lowest that a search found in this cell."]}, "run_times": {"this_property": ["r²SCAN+U single point with electric field gradients (20 atoms, 147 k-points, spin-polarised): 77 s on 16 vCPUs (AMD EPYC).", "r²SCAN+U single point (20 atoms, 147 k-points, spin-polarised): 77 s on 16 vCPUs (AMD EPYC).", "Together these used 41 vCPU-minutes."]}}